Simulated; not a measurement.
{"formula": "Hf6Zr3N", "space_group": "Cmc2_1", "property": "plasma frequency and Fermi velocity", "method": {"name": "r²SCAN", "program": "The DFT code and BoltzTraP2 26.3.1", "known_error": "In our tests on 28 metals, its plasma frequencies missed the measured ones by 13% in the median and were mostly too high, most of all in the magnets Fe and FeSn, at 1.7 and 2.6 times the measured."}, "notes": ["BoltzTraP2 interpolated the bands from 580 irreducible k-points. The sums over the Fermi surface are at 300 K, without spin–orbit coupling. The plasma frequency is Drude's, unscreened. All electrons are taken to have one mean free path λ, which isn't calculated. Correlations that make electrons heavier are left out."], "structure": {"cell": {"a": 9.725, "b": 16.725, "c": 5.119}, "sites": [["Hf", "4a", 0, 0.0578, 0], ["Hf", "4a", 0, 0.276, 0.4943], ["Hf", "8b", 0.1643, 0.2213, 0.9992], ["Hf", "8b", 0.1654, 0.4442, 0.4911], ["Zr", "4a", 0, 0.3909, 0.9898], ["Zr", "8b", 0.1644, 0.1105, 0.4958], ["N", "4a", 0, 0.1676, 0.2441]], "relaxed_in": "r²SCAN", "starting_structure": "a calculated one from the Alexandria database"}, "values": {"plasma_frequency_eV": 2.64, "rms_fermi_velocity_1e5_m_per_s": 3.0, "resistivity_times_mean_free_path_1e-16_ohm_m2": 22.3, "lowest_plasma_frequency_eV": 2.25, "highest_plasma_frequency_eV": 3.19, "resistivity_times_mean_free_path_along_best_axis_1e-16_ohm_m2": 15.5, "resistivity_times_mean_free_path_along_worst_axis_1e-16_ohm_m2": 29.6}, "ground_state": {"method": "r²SCAN", "program": "dft", "energy_above_hull_meV_per_atom": 21, "magnetic_order": "none"}, "notes_on_the_results": {"notes": ["The plasma frequency is 3.19 eV along c, 2.38 along b and 2.25 along a, with a root mean square of 2.64. On their own k-mesh, these sums have 0.61 states per eV and atom at the Fermi level.", "The resistivity times λ is 15.5 × 10⁻¹⁶ Ω m² along c, 27.5 along b and 29.6 along a, with a harmonic mean of 22.3."]}, "run_times": {"this_property": ["r²SCAN single point with band energies, 7 runs (20 atoms, 120 k-points): from 37 s (bands at 42 k-points) to 4.2 min (bands at 580 k-points) on 16 vCPUs (AMD EPYC), summing to 17 min.", "BoltzTraP2, band interpolation and Boltzmann transport, 4 runs (20 atoms, 15 bands): from 3 s (42 irreducible k-points) to 5 s (580 irreducible k-points) on 4 vCPUs (AMD EPYC), summing to 15 s.", "Together these used 4.4 vCPU-hours."]}}